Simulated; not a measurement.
{"title": "CH₃* + H* → CH₄(g), at two bonded surface atoms (Ga–CH₃ and As–H) on In₀.₅Ga₀.₅As(110)", "sort": "recombinative desorption", "process": "epitaxy on In₀.₅Ga₀.₅As from the vapour, or its doping, pretreatment or contamination", "equation": "CH₃* + H* → CH₄(g)", "surface": "In₀.₅Ga₀.₅As(110): unreconstructed, and the face of cleavage rather than the usual one of growth. It is clean but for the reacting site. The site is two bonded surface atoms (Ga and As), of which the first bears CH₃ and the second H. In the equation, * marks a group on the surface.", "series": [{"series": "recombinative desorption, as the crystal changes (reaction: CH₃* + H* → CH₄(g); face: (110); cover of the other sites: none; site: two bonded surface atoms)", "what_changes": "the crystal", "here": "In₀.₅Ga₀.₅As, at two bonded surface atoms (Ga–CH₃ and As–H)"}, {"series": "recombinative desorption, as the reaction changes (crystal: In₀.₅Ga₀.₅As; face: (110); cover of the other sites: none; site: two bonded surface atoms)", "what_changes": "the reaction", "here": "CH₃* + H* → CH₄(g), at two bonded surface atoms (Ga–CH₃ and As–H)"}], "method": {"slab": "The slab has 5 atomic layers, and was built at the weighted mean of the r²SCAN+rVV10 lattice constants of GaAs and InAs. Its atoms are in one fixed random arrangement, apart from the site's, and other arrangements would give other values. Its lowest layer is held, as is the underside's ending of H. The top's reconstruction and cover were chosen, and weren't tested against others. For this record DFT relaxed all but the 24 held atoms of the slab's 77 (Ga₁₅In₁₅As₃₀CH₁₆), in a periodic cell of 12.44 by 11.73 Å at 90° (1.46 nm²) that is 25 Å high.", "dft": "Plane-wave PAW DFT in our DFT code, with a cutoff of 510 eV (around which the plane waves fade out), a 2×2 mesh of k-points shifted from Γ by 0.5 and 0.5 of a step, Gaussian smearing of 0.02 eV and a dipole correction. Each gas is one molecule in a box, at the same cutoff. Structures were converged on r²SCAN+rVV10's own forces, to 0.03 eV/Å unless a doubt says otherwise, by our optimiser, in which a learned potential only chooses the next point. Each energy is then a single point with a search for lower electronic states, magnetic ones included. The values in HSE06-D3(BJ), rev-vdW-DF2, RPBE and ωB97M-V are such single points on r²SCAN+rVV10's structures, and not those methods' own minima or saddles. RPBE has no dispersion term, so can put a state that dispersion binds, as it does a large adsorbed molecule, far too high.", "search": "Paths were searched with the potential PET-MAD (PET-MAD-S 1.6, learned from r²SCAN without spin), with D3(BJ) added. From 1 choice of reacting atoms it relaxed 95 poses with the bonds half made, tried to climb from 1 of them to saddles, and drove the bonds from 10 other starts, and found 6 paths, repeats included. One of the lowest paths was then tried in DFT. Each saddle has a negative curvature in DFT, and was followed down on both sides. A lower path, or another reaction altogether, may exist.", "zero_point_terms": "They are harmonic, from the vibrations of 11 atoms at and around the reacting bonds, with all the others held. Each is for r²SCAN+rVV10's own states, and needn't suit a method whose value is between others.", "warnings": "The optimiser's points go through the program's interface for dynamics, which can warn of a trajectory's energy whenever the search jumps to an unrelated structure. A real change of electronic state at a given structure shows against its single point, and is then listed as a doubt."}, "known_errors": ["This sort of step missed our check against measurements. Against 6 measured barriers to the desorption of H₂ from Si, Ge and diamond, and of HCl and HBr from Ge, with zero-point terms added and the lowest of our mechanisms for each, r²SCAN+rVV10 was off by 0.33 eV on average (15% of their mean size), and too high in 4. On the same structures the error was 0.34 eV (15%) in HSE06-D3(BJ), 0.43 eV (19%) in rev-vdW-DF2, 0.49 eV (21%) in RPBE. Of 8 differences over 0.3 eV between those cases, r²SCAN+rVV10 had the right sign in 8, and was off by 0.63 eV (39%) on average. Most of the references rest on desorption peaks with an assumed prefactor, and are uncertain by about 15%. The largest misses, on diamond, are each for one mechanism. ", "In 94 random steps of this kind, a second search with two to four times the tries found a path more than 0.1 eV lower, or one with no barrier, in 6, where barriers averaged 1.0 eV. Six slower ones hadn't ended, and neither search can find a mechanism that wasn't among its routes.", "On our structures, mostly of non-metals, VASP's single points repeated 133 of r²SCAN+rVV10's barriers to 0.008 eV on average (1% of their mean size), and 159 reaction energies to 0.012 eV (1%). A finer k-mesh moved such values by under 0.01 eV on average (under 1%), and by 0.17 eV at most.", "Energies are electronic ones, extrapolated to no smearing, with no zero-point, thermal or entropy terms and no spin–orbit coupling. They hold for this slab and coverage, and the slab's size wasn't varied for this case."], "doubts": ["Some of these results are doubtful; see the notes after them."], "reacting_bonds": {"site_and_mechanism": "the two groups join and leave", "bonds_to_form": ["C74–H73"], "bonds_to_break": ["Ga8–C74", "As4–H73"]}, "outcome": "One saddle was found on the path.", "values": [{"quantity": "barrier", "definition": "The energy of the saddle less that of the surface before the step. The path itself starts 0.43 eV above the latter, and no barrier between those two was calculated.", "eV": {"r²SCAN+rVV10": 1.49, "HSE06-D3(BJ)": 1.57, "rev-vdW-DF2": 1.4, "RPBE": 1.42, "ωB97M-V": 1.77}, "agreement": "The slab's 4 methods with dispersion span 0.37 eV, or 25% of r²SCAN+rVV10's value.", "zero_point_term_to_add_eV": {"r²SCAN+rVV10": -0.07}}, {"quantity": "reverse barrier", "definition": "The energy of the saddle less that of the path's end.", "eV": {"r²SCAN+rVV10": 1.89, "HSE06-D3(BJ)": 1.96, "rev-vdW-DF2": 1.89, "RPBE": 2.04, "ωB97M-V": 2.14}, "agreement": "The slab's 4 methods with dispersion span 0.25 eV, or 13% of r²SCAN+rVV10's value.", "zero_point_term_to_add_eV": {"r²SCAN+rVV10": -0.13}}, {"quantity": "reaction energy", "definition": "The energy of the products apart less that of the surface before the step. It's negative where the step releases energy. The surface after is the lowest of 2 relaxed forms.", "eV": {"r²SCAN+rVV10": -0.22, "HSE06-D3(BJ)": -0.16, "rev-vdW-DF2": -0.35, "RPBE": -0.74, "ωB97M-V": -0.17}, "agreement": "The slab's 4 methods with dispersion agree on the sign, and span 0.19 eV, or 86% of r²SCAN+rVV10's value. RPBE, without dispersion, has the same sign as r²SCAN+rVV10.", "zero_point_term_to_add_eV": {"r²SCAN+rVV10": 0.04}}, {"quantity": "reaction energy before anything leaves", "definition": "The energy of the path's end less that of the surface before the step.", "eV": {"r²SCAN+rVV10": -0.39, "HSE06-D3(BJ)": -0.38, "rev-vdW-DF2": -0.49, "RPBE": -0.62, "ωB97M-V": -0.37}, "agreement": "The slab's 4 methods with dispersion agree on the sign, and span 0.12 eV, or 31% of r²SCAN+rVV10's value. RPBE, without dispersion, has the same sign as r²SCAN+rVV10.", "zero_point_term_to_add_eV": {"r²SCAN+rVV10": 0.06}}, {"quantity": "desorption energy of what leaves", "definition": "The energy of the products apart less that of the path's end. It includes the surface's relaxation afterwards, and no barrier to it was searched for.", "eV": {"r²SCAN+rVV10": 0.17, "HSE06-D3(BJ)": 0.22, "rev-vdW-DF2": 0.14, "RPBE": -0.12, "ωB97M-V": 0.2}, "agreement": "The slab's 4 methods with dispersion agree on the sign, and span 0.08 eV, or 47% of r²SCAN+rVV10's value. RPBE, without dispersion, has the opposite sign to r²SCAN+rVV10.", "zero_point_term_to_add_eV": {"r²SCAN+rVV10": -0.03}}], "rate_constants": {"about": "log₁₀ of rates in s⁻¹ over one saddle at one site, by harmonic transition-state theory. Each takes its method's energies, and r²SCAN+rVV10's quantum vibrations of the atoms that the zero-point terms cover, with those under 50 cm⁻¹ raised to that. The spread is that of the methods with dispersion. It isn't the whole error, since tunnelling, other paths, anharmonic motion and the other atoms' entropy are left out. None is given where a barrier is too low for the theory, or from a molecule that the method binds by under 3kT. They haven't been checked against measurements, and aren't rates of growth or etching.", "tables": [{"of": "From the surface before the step over the saddle.", "rates": [{"celsius": 400, "log10_per_second": {"r²SCAN+rVV10": 2.2, "HSE06-D3(BJ)": 1.5, "rev-vdW-DF2": 2.8, "RPBE": 2.7, "ωB97M-V": 0.1}, "spread_in_decades": 2.7}, {"celsius": 550, "log10_per_second": {"r²SCAN+rVV10": 4.1, "HSE06-D3(BJ)": 3.6, "rev-vdW-DF2": 4.7, "RPBE": 4.6, "ωB97M-V": 2.5}, "spread_in_decades": 2.2}, {"celsius": 700, "log10_per_second": {"r²SCAN+rVV10": 5.5, "HSE06-D3(BJ)": 5.1, "rev-vdW-DF2": 6.0, "RPBE": 5.9, "ωB97M-V": 4.1}, "spread_in_decades": 1.9}]}, {"of": "Backwards from the path's end over the saddle. The molecule can desorb instead, so this doesn't rank gases by how readily they react.", "rates": [{"celsius": 400, "log10_per_second": {"r²SCAN+rVV10": null, "HSE06-D3(BJ)": -2.9, "rev-vdW-DF2": null, "RPBE": null, "ωB97M-V": -4.3}}]}]}, "states": {"about": "All of these are r²SCAN+rVV10's, unless a key names another method. An atom's number is its place in the cell, and a bonded neighbour is any atom within about 1.3 times the sum of the covalent radii, which at a saddle can be a mere contact. Energies count from the surface before the step, with any arriving gas far away. An imaginary wavenumber is from DFT's curvature along a direction that the optimiser's model gave, so its size is a lower limit. Stiff vibrations are the harmonic ones above 1300 cm⁻¹, of the atoms around the reacting bonds alone. A slab's gap and edges are those of the whole thin slab at its k-points, surface states and underside included, so they aren't the material's own. Those points omit Γ, so they can overstate even the slab's gap, and serve only to compare states. Where a molecule has no bound empty level, its LUMO is a state of its box. The dipole is the whole cell's, and is positive where its positive end is on top.", "in_order": [{"state": "the surface before the step", "is": "a minimum", "energy_eV": 0.0, "lengths_Å": {"C74–H73": 4.0, "Ga8–C74": 1.97, "As4–H73": 1.51}, "stiff_vibrations_per_cm": [1444, 1446, 2184, 3021, 3109, 3113], "bonded_neighbours_Å": {"As4": "H73 1.51, Ga8 2.55, In7 2.60, In16 2.65", "Ga8": "C74 1.97, As5 2.46, As20 2.50, As4 2.55", "H73": "As4 1.51", "C74": "H75 1.09, H76 1.09, H77 1.09, Ga8 1.97"}, "bader_charges_e": {"As4": -0.33, "Ga8": 0.94, "H73": -0.22, "C74": -0.4}, "gap_eV": {"r²SCAN+rVV10": 1.79, "HSE06-D3(BJ)": 2.16}, "band_edges_from_the_vacuum_eV": {"r²SCAN+rVV10": {"highest_filled": -5.28, "lowest_empty": -3.5}, "HSE06-D3(BJ)": {"highest_filled": -5.46, "lowest_empty": -3.3}}, "dipole_e_Å": 0.12}, {"state": "the path's start", "is": "a minimum", "energy_eV": 0.43, "lengths_Å": {"C74–H73": 3.2, "Ga8–C74": 1.96, "As4–H73": 1.56}}, {"state": "the saddle", "is": "a saddle", "energy_eV": 1.49, "lengths_Å": {"C74–H73": 1.6, "Ga8–C74": 2.13, "As4–H73": 1.81}, "angles_deg": {"Ga8–C74–H73": 53, "As4–H73–C74": 165}, "imaginary_wavenumber_per_cm": 1108, "stiff_vibrations_per_cm": [1420, 1439, 1470, 2983, 3076, 3138], "bonded_neighbours_Å": {"As4": "H73 1.81, In7 2.59, In16 2.66, Ga8 2.77", "Ga8": "H73 1.73, C74 2.13, As5 2.41, As20 2.44, As4 2.77", "H73": "Ga8 1.73, As4 1.81", "C74": "H77 1.09, H76 1.09, H75 1.10, Ga8 2.13"}, "bader_charges_e": {"As4": -0.58, "Ga8": 0.85, "H73": 0.0, "C74": -0.39}, "gap_eV": {"r²SCAN+rVV10": 1.75, "HSE06-D3(BJ)": 2.12}, "dipole_e_Å": 0.12}, {"state": "the path's end", "is": "a minimum", "energy_eV": -0.39, "lengths_Å": {"C74–H73": 1.09, "Ga8–C74": 3.39, "As4–H73": 3.16}, "stiff_vibrations_per_cm": [1321, 1332, 1549, 1553, 3012, 3111, 3122, 3147], "bonded_neighbours_Å": {"As4": "Ga8 2.42, In7 2.58, In16 2.65", "Ga8": "As4 2.42, As5 2.43, As20 2.44", "H73": "C74 1.09", "C74": "H77 1.09, H76 1.09, H75 1.09, H73 1.09"}, "bader_charges_e": {"As4": -0.66, "Ga8": 0.68, "H73": -0.02, "C74": -0.01}, "gap_eV": {"r²SCAN+rVV10": 1.71, "HSE06-D3(BJ)": 2.08}, "dipole_e_Å": 0.09}, {"state": "the surface after the step", "is": "a minimum", "bonded_neighbours_Å": {"As4": "Ga8 2.42, In7 2.58, In16 2.65", "Ga8": "As4 2.42, As5 2.43, As20 2.44"}, "bader_charges_e": {"As4": -0.66, "Ga8": 0.66}, "gap_eV": {"r²SCAN+rVV10": 1.71, "HSE06-D3(BJ)": 2.08}, "band_edges_from_the_vacuum_eV": {"r²SCAN+rVV10": {"highest_filled": -5.39, "lowest_empty": -3.68}, "HSE06-D3(BJ)": {"highest_filled": -5.55, "lowest_empty": -3.47}}, "dipole_e_Å": 0.03}, {"state": "the leaving gas", "is": "a molecule of CH₄", "lengths_Å": {"C74–H73": 1.09}, "bonded_neighbours_Å": {"H73": "C74 1.09", "C74": "H76 1.09, H73 1.09, H77 1.09, H75 1.09"}, "bader_charges_e": {"H73": -0.01, "C74": 0.02}, "homo_lumo_gap_eV": {"r²SCAN+rVV10": 9.74, "HSE06-D3(BJ)": 10.18}}]}, "structures": {"about": "Positions in Å of the reacting groups and the atoms that hold them, with the vacuum along +z. The slab is periodic in its plane, so two bonded atoms may be printed a cell apart. The minima and saddles are r²SCAN+rVV10's.", "the path's start": "As4 2.17 4.30 15.94; As5 6.04 4.11 15.90; In7 -0.10 5.40 15.33; Ga8 4.60 6.05 15.72; In16 2.05 2.85 13.71; As20 4.21 7.42 13.68; H73 2.77 5.40 15.01; C74 4.20 6.95 17.41; H75 5.00 7.67 17.63; H76 3.26 7.49 17.35; H77 4.16 6.22 18.22", "the saddle": "As4 2.20 4.18 16.07; As5 6.08 4.07 15.90; In7 0.01 5.38 15.37; Ga8 4.40 5.73 15.42; In16 2.13 2.94 13.73; As20 4.15 7.39 13.65; H73 3.09 5.69 16.55; C74 4.03 6.76 17.26; H75 4.89 7.43 17.13; H76 3.15 7.39 17.35; H77 4.18 6.15 18.15", "the path's end": "As4 2.24 4.25 16.01; As5 6.07 4.12 15.89; In7 0.04 5.42 15.33; Ga8 4.17 5.47 15.20; In16 2.09 2.88 13.74; As20 4.16 7.41 13.72; H73 3.53 6.58 17.71; C74 4.30 7.27 18.07; H75 5.05 7.46 17.30; H76 3.82 8.21 18.33; H77 4.78 6.85 18.95"}, "notes_on_the_results": {"doubts": ["The path's start lies 0.43 eV above the surface before the step. No path up to it was converged, so a higher saddle may lie there."]}, "run_times": ["relaxations with the learned potential PET-MAD and D3(BJ) (77 atoms): 31 s on 8 vCPUs (AMD EPYC).", "search for the step's paths with the learned potential PET-MAD and D3(BJ) (77 atoms): 824 s on 16 vCPUs (AMD EPYC).", "r²SCAN+rVV10 relaxation in our DFT code, with the learned potential PET-MAD choosing the steps, 3 runs (72 to 77 atoms): 55 to 191 s each on 16 vCPUs (AMD EPYC, Intel Xeon).", "r²SCAN+rVV10 single point in our DFT code, with a search for lower electronic states, 7 runs (72 to 77 atoms): 119 to 815 s each on 16 vCPUs (AMD EPYC, Intel Xeon).", "r²SCAN+rVV10 search for saddles and their ends in our DFT code, with the learned potential PET-MAD choosing the steps (77 atoms): 710 s on 16 vCPUs (AMD EPYC).", "r²SCAN+rVV10 relaxation of a molecule in our DFT code, with the learned potential PET-MAD choosing the steps (5 atoms): 17 s on 8 vCPUs (AMD EPYC).", "r²SCAN+rVV10 single point of a molecule in our DFT code, with a search for lower electronic states (5 atoms): 14 s on 8 vCPUs (AMD EPYC).", "rev-vdW-DF2 single point of a molecule in our DFT code, with a search for lower electronic states (5 atoms): 11 s on 8 vCPUs (AMD EPYC).", "RPBE single point of a molecule in our DFT code, with a search for lower electronic states (5 atoms): 7 s on 8 vCPUs (AMD EPYC).", "HSE06-D3(BJ) single point of a molecule in our DFT code, with a search for lower electronic states (5 atoms): 11 s on 8 vCPUs (AMD EPYC).", "ωB97M-V single point of a molecule in our DFT code, with a search for lower electronic states (5 atoms): 31 s on 8 vCPUs (AMD EPYC).", "rev-vdW-DF2 single point in our DFT code, with a search for lower electronic states (77 atoms): 87 s on 16 vCPUs (AMD EPYC).", "RPBE single point in our DFT code, with a search for lower electronic states (77 atoms): 80 s on 16 vCPUs (AMD EPYC).", "HSE06-D3(BJ) single point in our DFT code, with a search for lower electronic states (77 atoms): 41 s on one H100.", "ωB97M-V single point in our DFT code, with a search for lower electronic states (77 atoms): 68 s on one H100.", "rev-vdW-DF2 single points on 3 structures in our DFT code, with a search for lower electronic states (77 atoms): 399 s on 16 vCPUs (Intel Xeon 6975P-C).", "RPBE single points on 3 structures in our DFT code, with a search for lower electronic states (77 atoms): 373 s on 16 vCPUs (Intel Xeon).", "HSE06-D3(BJ) single points on 3 structures in our DFT code, with a search for lower electronic states (77 atoms): 99 s on one H100.", "ωB97M-V single points on 3 structures in our DFT code, with a search for lower electronic states (77 atoms): 237 s on one H100.", "r²SCAN+rVV10 force constants by finite differences in our DFT code, 4 runs (72 to 77 atoms): 997 to 1,773 s each on 16 vCPUs (AMD EPYC, Intel Xeon).", "r²SCAN+rVV10 force constants by finite differences in our DFT code (5 atoms): 70 s on 8 vCPUs (AMD EPYC 9755)."]}